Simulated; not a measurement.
{"series": "The ions of HfBr2X, in the gas", "what_changes": "the ligand X", "about": "These values are gathered from the members' own records, and the series may have further members that aren't given here. A pair of members is compared in the methods that have both. The methods disagree on it if two put it in opposite orders, each by more than any stated margin, and it's otherwise too close to tell if one is within that margin. Signs are counted likewise. A percentage is null where the mean size is within the margin. Agreement between methods doesn't show that they're right.", "quantities": [{"quantity": "the vertical ionisation energy, in eV", "methods_and_checks": ["Single points in PySCF, in a triple-zeta basis with diffuse functions (quadruple zeta for CCSD(T)), on ωB97X-D3(BJ) structures, with a shared spin–orbit shift and, unless the value is vertical, zero-point energy. A member may never have been made. The check that follows covers only the members that are marked as within it. On 24 measured vertical ionisation energies of transition metals' compounds (d⁰ and d¹⁰ halides and oxides, metallocenes and two carbonyls), ωB97M-V is off by a mean of 0.22 eV (2.3%), which passes the limit of 5% that was set beforehand, as do its trends."], "members": [{"member": "HfCpBr2 (X = Cp)", "ωB97M-V": 6.77, "PBE0-D3(BJ)": 6.76, "r²SCAN-D4": 6.84, "B2GP-PLYP-D3(BJ)": 6.7, "CCSD(T)": 6.76}, {"member": "HfClBr2 (X = Cl)", "ωB97M-V": 7.9, "PBE0-D3(BJ)": 7.88, "r²SCAN-D4": 7.93, "B2GP-PLYP-D3(BJ)": 7.82, "CCSD(T)": 7.84}, {"member": "HfBr3 (X = Br)", "ωB97M-V": 7.84, "PBE0-D3(BJ)": 7.8, "r²SCAN-D4": 7.85, "B2GP-PLYP-D3(BJ)": 7.73, "CCSD(T)": 7.77}], "agreement": {"margin": 0.05, "all methods": {"on_each_member's_sign": {"agree": 3, "disagree": 0}, "on_each_pair's_order": {"agree": 3, "disagree": 0}}, "PBE0-D3(BJ) against ωB97M-V": {"on_each_member's_sign": {"agree": 3, "disagree": 0}, "on_each_pair's_order": {"agree": 3, "disagree": 0}, "mean_difference": -0.0233, "mean_absolute_difference_as_percent_of_the_mean_size": 0.3, "mean_absolute_difference_in_changes_between_members_as_percent_of_their_mean_size": 2.7}, "r²SCAN-D4 against ωB97M-V": {"on_each_member's_sign": {"agree": 3, "disagree": 0}, "on_each_pair's_order": {"agree": 3, "disagree": 0}, "mean_difference": 0.0367, "mean_absolute_difference_as_percent_of_the_mean_size": 0.5, "mean_absolute_difference_in_changes_between_members_as_percent_of_their_mean_size": 5.3}, "B2GP-PLYP-D3(BJ) against ωB97M-V": {"on_each_member's_sign": {"agree": 3, "disagree": 0}, "on_each_pair's_order": {"agree": 3, "disagree": 0}, "mean_difference": -0.0867, "mean_absolute_difference_as_percent_of_the_mean_size": 1.2, "mean_absolute_difference_in_changes_between_members_as_percent_of_their_mean_size": 3.5}, "CCSD(T) against ωB97M-V": {"on_each_member's_sign": {"agree": 3, "disagree": 0}, "on_each_pair's_order": {"agree": 3, "disagree": 0}, "mean_difference": -0.0467, "mean_absolute_difference_as_percent_of_the_mean_size": 0.6, "mean_absolute_difference_in_changes_between_members_as_percent_of_their_mean_size": 5.3}}}, {"quantity": "the adiabatic ionisation energy, in eV", "methods_and_checks": ["Single points in PySCF, in a triple-zeta basis with diffuse functions (quadruple zeta for CCSD(T)), on ωB97X-D3(BJ) structures, with a shared spin–orbit shift and, unless the value is vertical, zero-point energy. A member may never have been made. Each ion has the lowest form that any start reached. Other isomers weren't searched for, and may lie lower. The check that follows covers only the members that are marked as within it. On 23 measured adiabatic ionisation energies of transition metals' compounds (small oxides, carbonyls, Cp compounds and three monofluorides), ωB97M-V is off by a mean of 0.22 eV (2.9%), which passes the limit of 5% that was set beforehand, as do its trends."], "members": [{"member": "HfCpBr2 (X = Cp)", "ωB97M-V": 6.69, "PBE0-D3(BJ)": 6.67, "r²SCAN-D4": 6.75, "B2GP-PLYP-D3(BJ)": 6.64, "CCSD(T)": 6.71}, {"member": "HfClBr2 (X = Cl)", "ωB97M-V": 7.67, "PBE0-D3(BJ)": 7.61, "r²SCAN-D4": 7.64, "B2GP-PLYP-D3(BJ)": 7.59, "CCSD(T)": 7.66}, {"member": "HfBr3 (X = Br)", "ωB97M-V": 7.61, "PBE0-D3(BJ)": 7.54, "r²SCAN-D4": 7.57, "B2GP-PLYP-D3(BJ)": 7.51, "CCSD(T)": 7.6}], "agreement": {"margin": 0.05, "all methods": {"on_each_member's_sign": {"agree": 3, "disagree": 0}, "on_each_pair's_order": {"agree": 3, "disagree": 0}}, "PBE0-D3(BJ) against ωB97M-V": {"on_each_member's_sign": {"agree": 3, "disagree": 0}, "on_each_pair's_order": {"agree": 3, "disagree": 0}, "mean_difference": -0.05, "mean_absolute_difference_as_percent_of_the_mean_size": 0.7, "mean_absolute_difference_in_changes_between_members_as_percent_of_their_mean_size": 5.1}, "r²SCAN-D4 against ωB97M-V": {"on_each_member's_sign": {"agree": 3, "disagree": 0}, "on_each_pair's_order": {"agree": 3, "disagree": 0}, "mean_difference": -0.00333, "mean_absolute_difference_as_percent_of_the_mean_size": 0.6, "mean_absolute_difference_in_changes_between_members_as_percent_of_their_mean_size": 10.2}, "B2GP-PLYP-D3(BJ) against ωB97M-V": {"on_each_member's_sign": {"agree": 3, "disagree": 0}, "on_each_pair's_order": {"agree": 3, "disagree": 0}, "mean_difference": -0.0767, "mean_absolute_difference_as_percent_of_the_mean_size": 1.0, "mean_absolute_difference_in_changes_between_members_as_percent_of_their_mean_size": 5.1}, "CCSD(T) against ωB97M-V": {"on_each_member's_sign": {"agree": 3, "disagree": 0}, "on_each_pair's_order": {"agree": 3, "disagree": 0}, "mean_difference": 0.0, "mean_absolute_difference_as_percent_of_the_mean_size": 0.2, "mean_absolute_difference_in_changes_between_members_as_percent_of_their_mean_size": 3.1}}}, {"quantity": "the adiabatic electron affinity, in eV", "methods_and_checks": ["Single points in PySCF, in a triple-zeta basis with diffuse functions (quadruple zeta for CCSD(T)), on ωB97X-D3(BJ) structures, with a shared spin–orbit shift and, unless the value is vertical, zero-point energy. A member may never have been made. Each ion has the lowest form that any start reached. Other isomers weren't searched for, and may lie lower. The check that follows covers only the members that are marked as within it. On 36 measured adiabatic electron affinities of transition metals' compounds (mostly oxides and carbonyls, with only two halides), ωB97M-V is off by a mean of 0.20 eV (9.8%), which passes the limit of 12% that was set beforehand, as do its trends."], "members": [{"member": "HfCpBr2 (X = Cp)", "note": "The methods disagree on the spin of HfCpBr2⁻: the triplet is lower in PBE0-D3(BJ) and r²SCAN-D4, by up to 0.10 eV. The relaxed HfCpBr2⁻ is taken as the singlet in every method.", "ωB97M-V": 0.82, "PBE0-D3(BJ)": 0.77, "r²SCAN-D4": 0.75, "B2GP-PLYP-D3(BJ)": 0.86, "CCSD(T)": 0.94}, {"member": "HfClBr2 (X = Cl)", "ωB97M-V": 1.37, "PBE0-D3(BJ)": 1.22, "r²SCAN-D4": 1.13, "B2GP-PLYP-D3(BJ)": 1.35, "CCSD(T)": 1.48}, {"member": "HfBr3 (X = Br)", "ωB97M-V": 1.38, "PBE0-D3(BJ)": 1.23, "r²SCAN-D4": 1.21, "B2GP-PLYP-D3(BJ)": 1.36, "CCSD(T)": 1.5}], "agreement": {"margin": 0.05, "all methods": {"on_each_member's_sign": {"agree": 3, "disagree": 0}, "on_each_pair's_order": {"agree": 2, "disagree": 0, "too_close_to_tell": 1}}, "PBE0-D3(BJ) against ωB97M-V": {"on_each_member's_sign": {"agree": 3, "disagree": 0}, "on_each_pair's_order": {"agree": 2, "disagree": 0, "too_close_to_tell": 1}, "mean_difference": -0.117, "mean_absolute_difference_as_percent_of_the_mean_size": 9.8, "mean_absolute_difference_in_changes_between_members_as_percent_of_their_mean_size": 17.9}, "r²SCAN-D4 against ωB97M-V": {"on_each_member's_sign": {"agree": 3, "disagree": 0}, "on_each_pair's_order": {"agree": 2, "disagree": 0, "too_close_to_tell": 1}, "mean_difference": -0.16, "mean_absolute_difference_as_percent_of_the_mean_size": 13.4, "mean_absolute_difference_in_changes_between_members_as_percent_of_their_mean_size": 30.4}, "B2GP-PLYP-D3(BJ) against ωB97M-V": {"on_each_member's_sign": {"agree": 3, "disagree": 0}, "on_each_pair's_order": {"agree": 2, "disagree": 0, "too_close_to_tell": 1}, "mean_difference": 0.0, "mean_absolute_difference_as_percent_of_the_mean_size": 2.2, "mean_absolute_difference_in_changes_between_members_as_percent_of_their_mean_size": 10.7}, "CCSD(T) against ωB97M-V": {"on_each_member's_sign": {"agree": 3, "disagree": 0}, "on_each_pair's_order": {"agree": 2, "disagree": 0, "too_close_to_tell": 1}, "mean_difference": 0.117, "mean_absolute_difference_as_percent_of_the_mean_size": 9.8, "mean_absolute_difference_in_changes_between_members_as_percent_of_their_mean_size": 1.8}}}, {"quantity": "the peak of the total cross section for ionisation by electrons, in Å²", "methods_and_checks": ["The binary-encounter-Bethe (BEB) model, on PySCF's Hartree–Fock orbitals with its threshold moved to DFT's ionisation energy, or on G₀W₀'s levels from ωB97X-D3(BJ). Both have core potentials beyond Ne. On 1 measured peak cross section of a transition metal's compound, BEB on Hartree–Fock's levels is off by 0.30 Å² (2.0%), but that is too few to judge."], "members": [{"member": "HfCpBr2 (X = Cp)", "BEB on Hartree–Fock's levels": 22.4, "BEB on G₀W₀'s levels": 25.2}, {"member": "HfClBr2 (X = Cl)", "BEB on Hartree–Fock's levels": 14.7, "BEB on G₀W₀'s levels": 16.3}, {"member": "HfBr3 (X = Br)", "BEB on Hartree–Fock's levels": 15.6, "BEB on G₀W₀'s levels": 17.2}], "agreement": {"BEB on G₀W₀'s levels against BEB on Hartree–Fock's levels": {"on_each_member's_sign": {"agree": 3, "disagree": 0}, "on_each_pair's_order": {"agree": 3, "disagree": 0}, "mean_difference": 2.0, "mean_absolute_difference_as_percent_of_the_mean_size": 11.4, "mean_absolute_difference_in_changes_between_members_as_percent_of_their_mean_size": 15.6}}}, {"quantity": "the mean static electronic polarisability, in Å³", "methods_and_checks": ["ωB97M-V without its VV10 term, in PySCF, with all electrons in x2c-TZVPPall and diffuse functions. The polarisability is the electronic part alone, from the dipole in small static fields. The check that follows covers only the members that are marked as within it. On 16 measured polarisabilities (of hydrides, halides, three metallocenes and OsO4), ωB97M-V is off by a mean of 0.31 Å³ (3.6%), which passes the limit of 6% that was set beforehand, as do its trends."], "members": [{"member": "HfCpBr2 (X = Cp)", "ωB97M-V": 19.9}, {"member": "HfClBr2 (X = Cl)", "ωB97M-V": 14.8}, {"member": "HfBr3 (X = Br)", "ωB97M-V": 15.9}]}]}